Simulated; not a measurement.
{"property": "binding of a point defect to a dislocation", "host": "GaN", "host_structure": "wurtzite", "dislocation": "threading mixed (a+c) dislocation", "burgers_vector": "1/3⟨11-23⟩, 6.08 Å long", "line": "[0001]", "glide_plane": "{1-100}", "form": "a bonding from a further search, split or spread over 8 Å", "defect": "Co in place of Ga", "series": ["Substitutes for Ga, and its vacancy, at the threading mixed (a+c) dislocation in GaN, by defect", "Co in place of Ga at the dislocations of GaN, by dislocation"], "definition": "The defect's energy in the perfect crystal less that at its best place found at the core, each over the same cell without it, so that a positive value means attraction. The defect is defined by the atoms added and removed, and may take any shape. The main value has the Fermi level at the middle of each method's own gap, and on each side the charge that HSE06 makes stable there, among those found. The cores' own bands keep their filling.", "cell": "A periodic cell of 672 atoms, 10.4 Å long along the line, has two straight dislocations of opposite sign. Each lies 17 Å from the nearest other, and the cell was strained to cancel its mean stress, except along the line. One dislocation takes the defect.", "method": "Plane-wave PAW DFT in our DFT code, at 0 K, with no vibrations or spin–orbit coupling. Every run has a cutoff of 330 eV (the middle of its fade, and below the program's default for many elements) and Gaussian smearing of 0.01 eV. r²SCAN relaxed the structures, at its own lattice. The values in HSE06 and a dielectric-dependent r²SCAN hybrid (18.4% exact exchange, which is 1/ε∞ in r²SCAN) are single points on those. Each supercell's energy follows our DFT code's search for lower electronic states, magnetic ones included. The reference is a perfect supercell of 672 atoms with the same length along the line. Forces are under 0.02 eV/Å, at the k-point (¼, ¼, ¼). Charged cells have Kumagai and Oba's correction, with r²SCAN's static permittivity (a mean of 9.9), and the two cells are aligned by the potential at the atoms farthest from the cores. A charge counts only where our own test finds its carriers bound to the defect, and not spread through the cell or along a core. A carrier that only a hybrid's own relaxation would trap is missed.", "search": "At the core the learned potential PET-OMat made 64 relaxations, from unlike sites and from random leaps. At each charge of the main search another learned potential relaxed 44 starts. DFT relaxed 16 structures: the lowest of those and some sites picked for their strain or bonding, and at other charges its own lowest. The perfect crystal was searched likewise, with 5 in DFT.", "known_errors": "This kind of calculation missed its small check against measurements. In Si, r²SCAN binds neutral O 44% and neutral B 90% more strongly than measured, and neutral Au 53% more weakly, though measurements average over sites. A weaker check of sites, mostly against images of nitride alloys, passed with 9 of 10: in eight cases in GaN, AlN and diamond (four from one experiment) r²SCAN puts the solute on the observed side of the core, as its size alone would, and in GaN it picks the dislocation that gathers more Al, but not the one that gathers more Mg. Binding energies in other hosts, and the charge levels, are unchecked. In 15 repeats, a cell with 1.8 times the atoms changed r²SCAN's binding by 0.025 eV (3%) on average, and by up to 0.08 eV (20%) for a charged dopant in GaAs. In 5, a longer line changed it by 0.016 eV (1%) on average. In 29 random cases, two searches from different seeds, one twice as wide and neither with exchanges of atoms, gave main values within 0.05 eV in 25. For a vacancy and an interstitial in SiC they differed by 0.6 and 0.7 eV (19 and 66%). In 6 cases the energy at some charge differed by over 0.1 eV, so the other charges and the levels are less sure. On 67 bindings in 14 semiconductors, r²SCAN in VASP differed by 0.024 eV (2%) on average, and at most by 0.18 eV (43%), for Cu in InP. That leaves out five in which VASP ended in another spin state, and those in which it gave no value. In 58 tests of r²SCAN, PBEsol and RPBE on small cells, these settings gave forces within 0.5% of those at 600 eV with the default cores.", "doubts": ["Some of these results are doubtful; see the notes after them."], "charge": {"at_the_core": 0, "in_the_perfect_crystal": -1}, "binding_energy_eV": {"r²SCAN": 1.48, "HSE06": 1.06, "dielectric-dependent r²SCAN hybrid": 0.99}, "by_charge": {"+2": {"r²SCAN at the core": "4 N at 1.68–1.96 Å, 2.0 μB, but not stable while the clean core is neutral, so the core itself may hold these carriers", "r²SCAN in the perfect crystal": "leaves holes in a band"}, "+1": {"r²SCAN at the core": "3 N at 1.72–1.91 Å, 3.0 μB", "r²SCAN in the perfect crystal": "4 N at 1.90–1.91 Å, 5.0 μB", "binding_eV": {"r²SCAN": 1.82, "HSE06": 1.79}}, "0": {"r²SCAN at the core": "3 N at 1.78–1.91 Å, 2.0 μB", "r²SCAN in the perfect crystal": "4 N at 1.94–1.96 Å, 4.0 μB", "binding_eV": {"r²SCAN": 1.4, "HSE06": 1.18}}, "−1": {"r²SCAN at the core": "3 N at 1.90–1.95 Å, 3.0 μB", "r²SCAN in the perfect crystal": "4 N at 2.01–2.02 Å, 3.0 μB", "binding_eV": {"r²SCAN": 1.03, "HSE06": 0.86}}, "−2": {"r²SCAN at the core": "leaves electrons in a band", "r²SCAN in the perfect crystal": "leaves electrons in a band"}}, "charge_levels": {"about": "Transitions between the charges that count, in eV above the perfect crystal's valence edge, so with no shallow, hydrogen-like ones. HSE06 has only the charges that r²SCAN makes stable in or near its gap, at the core or in the crystal. The core's are given only within the window in which the clean core stays neutral, as judged by the clean array's bands and by opening or forming a bond to trap two carriers, with like trials of one.", "r²SCAN": {"crystal's_gap": 2.37, "in_the_perfect_crystal": {"+1/0": 0.14, "0/−1": 1.27}, "at_the_core": {"+1/0": 0.56, "0/−1": 1.64}}, "HSE06": {"crystal's_gap": 3.21, "in_the_perfect_crystal": {"+1/0": 0.08, "0/−1": 1.48}, "at_the_core": {"0/−1": 1.8}}}, "by_place": {"about": "r²SCAN's binding at each unlike place that it relaxed, with the charge 0 there and in the perfect crystal.", "columns": ["x from the core's middle (Å)", "y", "the clean site's volume (% over the crystal's)", "nearest atoms", "binding (eV)"], "rows": [[0.4, 4.6, 8.5, "3 N at 1.78–1.91 Å, with 2 μB, for 4 in the crystal", 1.4], [0.5, -3.9, 16.0, "3 N at 1.90–2.01 Å, with 2 μB, for 4 in the crystal", 0.74], [1.8, 5.1, -7.8, "4 N at 1.82–1.98 Å", 0.57], [-0.6, -0.1, 0.6, "4 N at 1.83–2.09 Å", 0.5], [-9.2, 9.7, 0.1, "4 N at 1.94–1.96 Å", 0.04, "between the dislocations"]]}, "structures_in_r²SCAN": {"about": "Of the main states. Atoms are given in Å from the guest, with z along the line, and at the core y normal to {1-100}. The crystal's nearest neighbours are 1.95 Å apart. A Löwdin charge depends on its basis, and suits only a comparison of the two places.", "clean_core": {"period_ang": 5.18, "in_5.18_ang_of_line": {"rings_of_3_4_5_or_7_atoms": {"4": 2}, "atoms_without_their_four_usual_neighbours": {"Ga bonded to 3 N": 2, "N bonded to 3 Ga": 2}}, "shortest_and_longest_bonds_ang": {"Ga–N": [1.84, 2.31]}, "least_and_greatest_bond_angle_deg": [81, 143]}, "at_the_core": {"ang_from_the_core's_middle": 4.6, "side": "the extra half-plane's (compressed)", "clean_site's_Voronoi_volume_percent_over_the_crystal's": 8.5, "clean_site's_neighbours": {"N": 3}, "electron's_potential_energy_at_the_clean_site_over_the_far_atoms'_eV": -0.65, "nearest_atoms": "3 N at 1.78–1.91 Å", "ang_off_its_site": 0.11, "host_atoms_that_moved_over_0.3_bonds": 0, "Lowdin_charge_e": 1.2, "moment_added_to_the_cell_muB": 2.0, "guest's_Hirshfeld_moment_muB": 1.73, "atoms": ["Co 0.00 0.00 0.00", "N -0.33 -0.25 1.73", "N -1.60 0.71 -0.42", "N 1.26 0.77 -1.21", "Ga 1.35 0.68 2.03", "Ga -1.48 0.66 -2.39", "N 0.95 -2.69 0.55", "Ga 1.44 2.52 -0.42", "Ga -0.93 -2.55 1.24", "Ga 2.85 -0.24 -0.93", "N 2.83 -0.16 1.02", "Ga -1.63 2.55 0.13", "Ga -3.06 -0.22 0.67", "Ga 0.90 -2.73 -1.40", "N 1.38 2.52 1.53", "Ga -1.62 0.74 2.79", "N -2.64 -2.04 0.40", "N -0.18 -0.31 -3.45", "Ga 1.42 0.65 -3.12"]}, "in_the_perfect_crystal": {"nearest_atoms": "4 N at 2.01–2.02 Å", "ang_off_its_site": 0.01, "host_atoms_that_moved_over_0.3_bonds": 0, "Lowdin_charge_e": 1.22, "moment_added_to_the_cell_muB": 3.0, "guest's_Hirshfeld_moment_muB": 2.5, "charge_correction_eV": 0.05, "atoms": ["Co 0.00 0.00 0.00", "N 1.64 -0.95 -0.66", "N 0.00 1.90 -0.66", "N -1.65 -0.95 -0.66", "N 0.00 0.00 2.02", "Ga 1.59 -0.92 -2.57", "Ga 0.00 1.84 -2.57", "Ga -1.59 -0.92 -2.57", "Ga 1.58 -0.91 2.59", "Ga -1.58 -0.91 2.59", "Ga 0.00 1.82 2.59", "Ga 3.17 -0.01 0.00", "Ga 1.59 -2.74 0.00", "Ga 1.58 2.75 0.00", "Ga -3.17 -0.01 0.00", "Ga -1.59 -2.74 0.00", "Ga -1.58 2.75 0.00", "N 0.00 0.00 -3.23"]}}, "notes_on_the_results": {"doubts": ["Our DFT code warned of changed_orbitals in r²SCAN."]}, "run_times": ["r²SCAN relaxation of the host alone in the dipole's cell, with a search for lower electronic states, in our DFT code (672 atoms): 1,044 s on 32 vCPUs (AMD EPYC).", "a search of a defect's sites and shapes, with the learned potential PET-OMat, 2 runs (672 atoms): 156 to 168 s each on 16 vCPUs (AMD EPYC, Intel Xeon).", "r²SCAN relaxation of the defect in the dipole's cell, with a search for lower electronic states, in our DFT code, 16 runs (672 atoms): 81 to 309 s each on one H100.", "relaxations with a learned potential, and not DFT, 10 runs (672 atoms): 4 to 18 s each on one shared H100.", "r²SCAN relaxation of the host after the guest has left, in the dipole's cell, with a search for lower electronic states, in our DFT code (672 atoms): 45 s on one H100.", "HSE06 single point of the defect in the dipole's cell, with a search for lower electronic states, in our DFT code, 4 runs (672 atoms): 300 to 513 s each on one H100.", "HSE06 single point of the host alone in the dipole's cell, with a search for lower electronic states, in our DFT code (672 atoms): 86 s on one H100.", "r²SCAN relaxation of carriers that the clean core traps, in the dipole's cell, with a search for lower electronic states, in our DFT code, 10 runs (672 atoms): 954 to 6,471 s each on 32 vCPUs (AMD EPYC, Intel Xeon).", "r²SCAN relaxation of the host after the guest has left, in the dipole's cell, with a search for lower electronic states, in our DFT code (672 atoms): 1,127 s on 32 vCPUs (AMD EPYC).", "HSE06 single point of carriers that the clean core traps, in the dipole's cell, with a search for lower electronic states, in our DFT code, which lacked memory, which ended unfinished: 1,293 s on 60 vCPUs (Intel Xeon).", "HSE06 single point of carriers that the clean core traps, in the dipole's cell, with a search for lower electronic states, in our DFT code (672 atoms): 4,823 s on 32 vCPUs (Intel Xeon).", "dielectric-dependent r²SCAN hybrid single point of the defect in the dipole's cell, with a search for lower electronic states, in our DFT code (672 atoms): 588 s on one H100.", "dielectric-dependent r²SCAN hybrid single point of the host alone in the dipole's cell, with a search for lower electronic states, in our DFT code (672 atoms): 103 s on one H200.", "r²SCAN relaxation of the host alone in the perfect supercell, with a search for lower electronic states, in our DFT code (672 atoms): 531 s on 32 vCPUs (AMD EPYC).", "r²SCAN relaxation of the defect in the perfect supercell, with a search for lower electronic states, in our DFT code, 5 runs (672 atoms): 71 to 440 s each on one H100.", "HSE06 single point of the defect in the perfect supercell, with a search for lower electronic states, in our DFT code, 3 runs (672 atoms): 191 to 1,249 s each on one H100.", "HSE06 single point of the host alone in the perfect supercell, with a search for lower electronic states, in our DFT code (672 atoms): 81 s on one H100.", "dielectric-dependent r²SCAN hybrid single point of the defect in the perfect supercell, with a search for lower electronic states, in our DFT code (672 atoms): 265 s on one H100.", "dielectric-dependent r²SCAN hybrid single point of the host alone in the perfect supercell, with a search for lower electronic states, in our DFT code (672 atoms): 99 s on one H200."]}